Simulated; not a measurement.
{"formula": "BaCa3Si10O6N12", "space_group": "P1", "property": "piezoelectric response", "method": {"name": "r²SCAN, from the Berry phases and stresses of strained cells, the Born charges and the vibrations at Γ, at 0 K", "program": "dft", "known_error": "In our tests of r²SCAN on three crystals like wurtzite, d₃₃ was 2 to 20% from the measured one, and a soft crystal's coefficients, or those whose electrons' and atoms' parts largely cancel, can be much further off."}, "notes": ["The coefficients are the independent ones of one domain, in Voigt's notation, with x along a and y in the plane of a and b. e is for a held strain, and d for a free crystal. Both change sign in the inverted crystal.", "The remaining notes are on the crystal's structure and ground state.", "The gap in r²SCAN is typically 20 to 30% too narrow, by our tests."], "caution": "Some of these results are doubtful; see the notes after them.", "values": {"largest_longitudinal_e_C_per_m2": 1.48, "largest_longitudinal_d_pC_per_N": null, "largest_shear_d_pC_per_N": null, "size_of_hydrostatic_d_pC_per_N": 4.3, "largest_longitudinal_g_mV_m_per_N": 184, "largest_thickness_coupling_k2_percent": 9.0, "largest_shear_thickness_coupling_k2_percent": 44.0, "largest_clamped_film_e31f_C_per_m2": 3.17, "largest_harvesting_figure_GPa": 65.4, "e_C_per_m2": {"e11": 0.08, "e12": 0.75, "e13": 0.01, "e14": -1.37, "e15": -0.02, "e16": -0.07, "e21": 0.08, "e22": -0.18, "e23": -0.01, "e24": 0.76, "e25": -0.47, "e26": 0.23, "e31": -0.21, "e32": 0.0, "e33": -0.15, "e34": -0.24, "e35": -0.09, "e36": -0.12}, "d_pC_per_N": null}, "structure": {"cell": {"a": 4.841, "b": 7.093, "c": 12.474, "alpha": 73.11, "beta": 84.8, "gamma": 70.55}, "sites": [["Ba", "1a", 0.0068, 0.0006, 0.0006], ["Ca", "1a", 0.242, 0.5839, 0.5282], ["Ca", "1a", 0.5961, 0.9045, 0.5269], ["Ca", "1a", 0.9112, 0.2688, 0.4844], ["Si", "1a", 0.092, 0.6381, 0.2512], ["Si", "1a", 0.0998, 0.9005, 0.7291], ["Si", "1a", 0.2813, 0.316, 0.1203], ["Si", "1a", 0.2917, 0.4474, 0.8629], ["Si", "1a", 0.4733, 0.8647, 0.2696], ["Si", "1a", 0.4804, 0.151, 0.7097], ["Si", "1a", 0.6568, 0.5675, 0.1193], ["Si", "1a", 0.6676, 0.6975, 0.8622], ["Si", "1a", 0.8533, 0.1107, 0.2515], ["Si", "1a", 0.8602, 0.3809, 0.7306], ["O", "1a", 0.091, 0.8928, 0.5996], ["O", "1a", 0.0913, 0.5083, 0.3804], ["O", "1a", 0.4345, 0.7938, 0.4035], ["O", "1a", 0.4343, 0.2217, 0.5737], ["O", "1a", 0.775, 0.1112, 0.3797], ["O", "1a", 0.7777, 0.5247, 0.6017], ["N", "1a", 0.0171, 0.532, 0.1528], ["N", "1a", 0.0267, 0.6979, 0.8271], ["N", "1a", 0.2104, 0.1022, 0.2149], ["N", "1a", 0.2241, 0.3403, 0.7592], ["N", "1a", 0.2614, 0.2997, 0.9897], ["N", "1a", 0.419, 0.6869, 0.2119], ["N", "1a", 0.4397, 0.9093, 0.7579], ["N", "1a", 0.5575, 0.7187, 0.9885], ["N", "1a", 0.6349, 0.481, 0.8286], ["N", "1a", 0.6251, 0.3173, 0.1519], ["N", "1a", 0.8176, 0.8844, 0.2308], ["N", "1a", 0.8315, 0.1348, 0.7405]], "relaxed_in": "r²SCAN", "starting_structure": "a calculated one from the Materials Project"}, "ground_state": {"method": "r²SCAN", "program": "dft", "energy_above_hull_meV_per_atom": 4, "magnetic_order": "none"}, "notes_on_the_results": {"notes": ["Elastic constants, with the atoms free and no field: C₁₁ = 296, C₁₂ = 72.6, C₁₃ = 66.3, C₂₂ = 247, C₂₃ = 100, C₃₃ = 299, C₄₄ = 30.6, C₅₅ = 58.0 and C₆₆ = 127 GPa, among others.", "The longitudinal e is largest in size along (x, y, z) = (0.46, −0.73, 0.50), at +1.48 C/m². Of that, +0.17 comes from the electrons with the atoms held, and +1.31 from the atoms' shifts.", "A plate's most nearly longitudinal thickness vibration has a coupling k² of up to 9.0%, with the plate's normal along (x, y, z) = (0.36, −0.71, 0.61). Along it, the static permittivity with the cell held is 11.7, and the stiffness against stretching is 187 GPa. A shear thickness vibration's k² is up to 44.0%, with the normal along (x, y, z) = (−0.48, 0.87, 0.00). Its motion is along (x, y, z) = (−0.05, −0.06, 1.00), with an e of 1.37 C/m² in size and a stiffness at zero field of 21.1 GPa. The static permittivity along that normal is 12.8.", "In a film that its substrate holds in the plane, the transverse coefficient e₃₁,f, which is the charge on its faces for a stretch in the plane, is up to 3.17 C/m² in size, with the film's normal along (x, y, z) = (0.64, −0.72, 0.29). With that normal, e₃₁,f is −3.17 C/m² for a stretch along (x, y, z) = (0.11, 0.46, 0.88), against −0.25 for one across that. Of the −3.17, −0.02 comes from the electrons with the atoms held, and −3.15 from the atoms' shifts. The harvesting figure e₃₁,f²/ε is up to 65.4 GPa, with the normal along (x, y, z) = (0.62, −0.70, 0.36), where e₃₁,f is 3.12 C/m² in size and the film's relative permittivity is 16.8.", "The strain coefficients d are too unsure to count one by one, since together they would change by more than a quarter with C₁₁, C₂₂, … C₆₆ each 1 GPa stiffer and the vibrations stiffer by their likely error. Most of that change comes from the vibrations, the lowest of which is at 59 cm⁻¹. So stiffened, the largest longitudinal d would be 22.0 pC/N and the largest shear coefficient would be 47.2 pC/N. A plate's largest voltage coefficient g is less sensitive, and is 184 mV m/N in size, with the field along (x, y, z) = (0.25, −0.70, 0.67). The hydrostatic coefficient, which is the polarisation that an equal pressure on all sides gives, is less sensitive, and is 4.3 pC/N in size.", "Those oversensitive figures came out as follows: the largest longitudinal d 32.2 pC/N and the largest shear coefficient 70.1 pC/N."]}, "run_times": {"this_property": ["r²SCAN DFPT Γ-point phonons, permittivity and Born charges with their ground state (32 atoms, 24 k-points, further k-points of its own for the field's response): 4.9 min on 16 vCPUs (Intel Xeon).", "r²SCAN single point with Berry-phase polarisation, 13 runs (32 atoms, 40 k-points): 14 to 28 s each on 16 vCPUs (Intel Xeon), summing to 4.6 min.", "Together these used 2.5 vCPU-hours."]}}